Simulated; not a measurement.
{"formula": "Sr2LaRh", "space_group": "P4/nmm", "property": "plasma frequency and Fermi velocity", "method": {"name": "r²SCAN", "program": "The DFT code and BoltzTraP2 26.3.1", "known_error": "In our tests on 28 metals, its plasma frequencies missed the measured ones by 13% in the median and were mostly too high, most of all in the magnets Fe and FeSn, at 1.7 and 2.6 times the measured."}, "notes": ["BoltzTraP2 interpolated the bands from 1584 irreducible k-points. The sums over the Fermi surface are at 300 K, without spin–orbit coupling. The plasma frequency is Drude's, unscreened. All electrons are taken to have one mean free path λ, which isn't calculated. Correlations that make electrons heavier are left out.", "These are the figures of the magnetic order that is given, and can change much with that order."], "values": {"plasma_frequency_eV": 2.13, "rms_fermi_velocity_1e5_m_per_s": 3.64, "resistivity_times_mean_free_path_1e-16_ohm_m2": 44.2, "lowest_plasma_frequency_eV": 0.56, "highest_plasma_frequency_eV": 2.58, "resistivity_times_mean_free_path_along_best_axis_1e-16_ohm_m2": 30.3, "resistivity_times_mean_free_path_along_worst_axis_1e-16_ohm_m2": 513}, "structure": {"origin_choice": 2, "cell": {"a": 4.118, "c": 18.914}, "sites": [["Sr", "2c", 0.25, 0.25, 0.0865], ["Sr", "2c", 0.25, 0.25, 0.7372], ["La", "2c", 0.25, 0.25, 0.428], ["Rh", "2c", 0.25, 0.25, 0.583]], "relaxed_in": "r²SCAN", "starting_structure": "a calculated one from the Alexandria database"}, "ground_state": {"method": "r²SCAN", "program": "dft", "energy_above_hull_meV_per_atom": null, "magnetic_order": "antiferromagnetic"}, "notes_on_the_results": {"notes": ["The plasma frequency is 2.58 eV in the ab plane and 0.56 along c, with a root mean square of 2.13. On their own k-mesh, these sums have 0.52 states per eV and atom at the Fermi level.", "The resistivity times λ is 30.3 × 10⁻¹⁶ Ω m² in the ab plane and 513 along c, with a harmonic mean of 44.2.", "The remaining notes are on the crystal's structure and ground state.", "The spin density's absolute value adds up to 0.99 μB per formula unit, and the moments within atomic spheres, without their signs, to 0.08. Before it's relaxed, this state lies 5.7 meV per atom below the one without spin, and 5.6 on a finer k-mesh. Another pattern of the spins is too close in energy to rank, so the pattern is in doubt, and with it the bands near the Fermi level. DFT often gives a metal weak moments that the real one lacks, so this one's may not be real.", "The lowest ferrimagnetic state lies 1.9 meV per atom above this one, with the full k-points and before either is relaxed.", "The energy above the hull has no value, since the competing phases weren't searched for spins that no one atom holds, which could lower them too."]}, "run_times": {"this_property": ["r²SCAN single point with band energies, 2 runs (16 atoms, 144 k-points, spin-polarised): 3.5 min (bands at 25 k-points) and 5.0 min (bands at 55 k-points) on 4 vCPUs (Intel Xeon).", "r²SCAN single point with band energies, 13 runs (16 atoms, 144 k-points, spin-polarised): from 1.8 min (bands at 324 k-points) to 7.4 min (bands at 320 k-points) on 16 vCPUs (Intel Xeon), summing to 53 min.", "BoltzTraP2, band interpolation and Boltzmann transport, 6 runs (16 atoms, 28 bands): from 5 s (55 irreducible k-points) to 35 s (1,584 irreducible k-points) on 4 vCPUs, summing to 77 s.", "Together these used 15 vCPU-hours."]}}